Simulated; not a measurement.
{"material": "amorphous Sn₅₁Ga₂₇Si₁₂Zn₁₀ oxide", "nominal_atomic_percent": {"Ga": 9.76, "O": 63.83, "Si": 4.34, "Sn": 18.44, "Zn": 3.62}, "how_its_cells_were_made": "The learned potential PET-MAD-S 1.6 cooled 6 melts of about 101 atoms (starting temperature 3300 to 3700 K) at 72 to 81 K/ps, with its pressure corrected to DFT's, to 45% of their starting temperature, and then to 300 K in a few ps. VASP, in r²SCAN+rVV10 without spin, then relaxed each glass's atoms and volume at 0 K. Springs kept the hot anions from pairing. So fast a quench leaves more disorder than a real glass has, and the composition may really crystallise or unmix.", "cell": "Number 1 of 6. One cell's values scatter about the glass's.", "atoms_in_the_cell": {"Ga": 10, "O": 65, "Si": 4, "Sn": 19, "Zn": 4}, "structure": {"method": "A learned potential's quench, last relaxed in r²SCAN+rVV10 by our DFT code.", "cubic_cell_side_angstrom": 10.799, "positions_angstrom": {"Ga": [[7.2, 0.47, 0.14], [6.16, 4.54, 6.23], [1.36, 6.06, 8.91], [8.27, 6.9, 10.44], [5.89, 8.3, 9.02], [9.02, 1.98, 1.89], [4.52, 2.25, 6.68], [2.09, 8.38, 6.58], [4.62, 10.19, 7.13], [0.31, 6.5, 1.33]], "O": [[7.35, 1.33, 2.64], [10.34, 9.59, 9.01], [8.12, 5.06, 9.95], [8.93, 0.37, 0.89], [7.23, 2.36, 10.61], [7.31, 9.15, 2.02], [3.9, 8.79, 6.19], [9.96, 9.18, 3.32], [0.43, 5.51, 7.33], [5.18, 6.8, 9.55], [5.69, 3.39, 7.69], [8.74, 3.15, 7.74], [10.7, 1.36, 8.22], [7.45, 8.53, 9.95], [7.62, 5.46, 7.1], [0.91, 4.62, 1.22], [2.97, 2.8, 7.68], [3.1, 8.95, 0.17], [4.68, 1.55, 9.63], [6.81, 8.49, 7.36], [0.86, 7.96, 5.19], [5.96, 0.67, 6.98], [3.77, 6.11, 1.0], [9.59, 7.62, 0.78], [5.87, 3.91, 2.21], [0.85, 2.4, 6.18], [1.08, 7.06, 10.51], [2.28, 10.72, 9.09], [1.89, 7.81, 8.3], [3.51, 0.68, 6.46], [9.9, 6.2, 2.8], [9.16, 8.44, 6.34], [10.23, 0.67, 4.91], [8.51, 0.06, 6.73], [5.63, 10.6, 0.8], [4.52, 8.64, 3.25], [8.62, 3.78, 2.03], [2.33, 1.28, 3.89], [7.44, 7.07, 3.99], [3.26, 3.17, 2.28], [10.73, 1.63, 2.49], [2.7, 6.5, 5.88], [3.08, 0.66, 1.4], [1.95, 2.81, 10.37], [5.68, 6.39, 5.89], [10.18, 2.52, 0.06], [7.2, 6.21, 1.29], [3.04, 5.24, 9.34], [4.24, 5.81, 3.55], [5.1, 4.35, 10.41], [9.56, 5.88, 5.37], [4.99, 3.28, 5.21], [0.61, 10.39, 0.37], [6.63, 10.11, 4.8], [4.84, 1.16, 3.3], [9.74, 3.18, 4.69], [1.15, 10.05, 6.56], [0.11, 4.68, 9.59], [7.12, 4.44, 4.48], [1.36, 4.44, 4.07], [9.2, 7.05, 8.72], [4.79, 9.72, 8.88], [1.77, 6.87, 2.5], [7.48, 1.87, 5.32], [8.06, 0.29, 9.24]], "Si": [[3.34, 1.59, 2.66], [7.14, 0.39, 5.88], [4.27, 5.78, 10.31], [0.6, 3.6, 10.73]], "Sn": [[7.66, 7.12, 5.99], [0.8, 5.93, 5.39], [9.31, 5.07, 8.22], [8.62, 7.83, 2.53], [7.06, 4.19, 0.63], [3.67, 3.2, 9.47], [6.28, 2.66, 3.73], [10.08, 0.64, 9.99], [2.66, 5.02, 2.5], [0.73, 2.34, 4.17], [1.34, 8.99, 9.89], [4.24, 7.3, 4.85], [3.87, 10.76, 10.51], [1.76, 1.05, 7.44], [8.58, 9.14, 8.26], [9.6, 1.91, 6.44], [8.97, 4.76, 3.81], [10.44, 9.55, 5.25], [5.95, 10.22, 2.87]], "Zn": [[10.62, 10.49, 2.09], [6.06, 5.8, 2.89], [3.3, 7.96, 1.79], [7.07, 2.38, 8.67]]}}, "density": {"method": "The volume that VASP's r²SCAN+rVV10 gave after the learned potential's quench.", "known_error": "It was 4% from the measured density (root mean square) in 45 oxide glasses and dense films.", "g_per_cm3": 5.76}, "thermal_conductivity": {"method": "Calculated by the harmonic theory of Allen and Feldman, in r²SCAN+rVV10 without spin, by our plane-wave PAW DFT code. That relaxed the cell's atoms again at its volume, to 0.003 eV/Å, and found its force constants by perturbation theory, at 500 eV and Γ. They were interpolated to 4×4×4 wavevectors, with the long-ranged forces of the Born charges. A mode's diffusivity sums its couplings to the others by the heat flux, and we gave that sum's delta function a Gaussian's standard deviation of 1.1 meV, which is four spacings of the lower half of the modes. The modes have Bose–Einstein statistics, and the structure is frozen at every temperature. Anharmonicity, the long free paths of sound waves, any electrons' heat and a film's interfaces are left out.", "known_error": "It usually reads low, and it failed its check on films. For about 55 bulk oxide glasses at room temperature, it gave a median 0.8 of the measured value, and 0.65 to 1.1 for eight in ten. About a quarter of those were measured as diffusivities, which we multiplied by our own heat capacities. For 19 oxide and nitride films the median was 0.8 too, but that range was 0.5 to 1.6, and it predicted the changes between one laboratory's films no better than assuming none. In–Zn and In–Ga–Zn oxides read 0.45 to 0.75, and no oxide of Hf or Zr could be checked. Other temperatures are nearly unchecked, and the cold values can be much lower still, as Si₃N₄'s was at 100 K.", "at_300_k_w_per_m_k": 0.773, "along_x_y_and_z_at_300_k_w_per_m_k": [0.714, 0.818, 0.786], "by_temperature_w_per_m_k": {"100 K": 0.425, "150 K": 0.565, "200 K": 0.66, "250 K": 0.726, "300 K": 0.773, "400 K": 0.83, "500 K": 0.862, "600 K": 0.88}}, "dielectric_response": {"method": "Perturbation theory in r²SCAN+rVV10 by our DFT code, on a shifted 2×2×2 mesh, with the ions' part from the harmonic modes at Γ. One soft mode can dominate that part in a cell.", "known_error": "These weren't themselves checked against measurements. In 356 oxide cells both constants were a median 2% above those of a method in VASP, whose static constant erred by about 25% against measured oxides. That one was 1.6 to 1.8 times too high for five of nine films with much La or Zr, and only 0.4 to 0.6 of the four highest measured constants, those of Nb₂O₅, SrTa₂O₆, LaLuO₃ and a bismuth borate.", "electronic_dielectric_constant": 3.84, "static_dielectric_constant": 14.3, "mean_born_charges_e": {"Ga": 3.0, "O": -2.0, "Si": 3.38, "Sn": 4.09, "Zn": 2.21}}, "run_times": ["r²SCAN+rVV10 relaxation, perturbation theory with a field and Allen–Feldman sums in our DFT code (102 atoms): 674 s on 16 vCPUs (AMD EPYC)."]}